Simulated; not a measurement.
{"material": "monolayer h-BN on PtTe", "family": "monolayer boron nitride on conductors", "design": {"channel": "h-BN", "contact": "PtTe", "face": null}, "system": "monolayer h-BN on PtTe", "channel": "h-BN", "contact": "PtTe", "contact_structure": "rhombohedral", "contact_face": "(0001)", "method": "One unstrained sheet on a slab of the contact, relaxed in r²SCAN+rVV10 by our DFT code, with 0.1 eV of Gaussian smearing, from a structure that the learned potential PET-MAD had chosen and relaxed. The free sheet's HSE06 band edges, with spin–orbit shifts from r²SCAN in VASP, are placed by the electrostatic potential at the sheet's innermost atoms. The values are the cells' weighted mean.", "check_against_measurements": {"summary": "Against published spectra on nine clean conductors (graphite, and faces of Cu, Ni, Pt, Ir, Rh and Ru, such as those of Fernandez et al.), the hole barriers were all too low, by 0.49 eV on average. The change from one contact to another was 0.40 eV off (root mean square), against 0.93 for predicting no change, or 0.39 against 0.52 without Ni. Rh counts at the upper of its two bands, and Ru at an upper band that was read by eye from a figure of Brugger et al. (2008). With the value that they state, the change is 1.14 eV off, against 1.44. A tenth measured contact gave no result. The other properties, the metallic compounds and the layered conductors but graphite weren't compared. These figures are from single relaxations, with no second start close to the contact.", "properties": {"hole barrier": {"bar": "missed, with an error in a change of 1.14 eV if Ru counts at its source's own value, against a bar of 0.40 and 1.44 for predicting no change, though the least resolved change rests on the 0.40 eV that its upper band gives", "least_change_taken_as_resolved": "0.4 eV"}}}, "known_limit": "A grown sheet's large moiré, with its tightly and loosely bound regions, isn't represented. Free h-BN's calculated conduction edge lies at Γ and near the vacuum level, so it is probably a diffuse state outside the sheet, which a contact would move. It was shifted rigidly all the same. The barrier to the sheet's own band at K is about 0.5 eV higher.", "limits": "This is an ideal, clean and static contact to an undoped sheet, unlike a metal that is evaporated straight onto one. The free sheet's edges are moved rigidly, which leaves out the contact's screening of the gap and the mixing of their states. Barriers read from transistors can be far lower. Only pure Fe, Co and Ni have spin, and no charge density wave is looked for, though a contact's free top layer can relax into one. The sheet can shift one thin slab's work function by up to about 0.3 eV.", "definitions": "The electron barrier is the sheet's conduction edge less the Fermi level, and the hole barrier the Fermi level less its valence edge. The spacing is between the two facing planes of atoms. The work of separation parts the two without letting either relax.", "free_sheet": {"structure": "honeycomb", "lattice_A": [2.499, 2.499], "ionisation_energy_eV": 6.576, "electron_affinity_eV": 0.955}, "values": {"electron_barrier_eV": 3.525, "hole_barrier_eV": 2.096, "work_function_of_slab_underside_eV": 4.761, "vacuum_level_change_on_adding_sheet_eV": -0.23, "rigid_work_of_separation_J_per_m2": 0.265, "spacing_between_outer_planes_A": 3.607}, "cells": [{"contact_thickness": "2 layers", "contact_strains": [0.0347, -0.0382], "area_A2": 135.25, "weight": 1, "values": {"electron_barrier_eV": 3.525, "hole_barrier_eV": 2.096, "work_function_of_slab_underside_eV": 4.761, "vacuum_level_change_on_adding_sheet_eV": -0.23, "rigid_work_of_separation_J_per_m2": 0.265, "spacing_between_outer_planes_A": 3.607}, "largest_force_eV_per_A": 0.009, "structure_from_learned_potential": {"cell_A": [[-1.25, 6.494, 0.0], [-19.995, -4.329, 0.0], [0.0, 0.0, 28.439]], "symbols": ["B", "N", "B", "N", "B", "N", "B", "N", "B", "N", "B", "N", "B", "N", "B", "N", "B", "N", "B", "N", "B", "N", "B", "N", "B", "N", "B", "N", "B", "N", "B", "N", "B", "N", "B", "N", "B", "N", "B", "N", "B", "N", "B", "N", "B", "N", "B", "N", "B", "N", "Te", "Te", "Te", "Te", "Te", "Te", "Te", "Te", "Te", "Te", "Pt", "Pt", "Pt", "Pt", "Pt", "Pt", "Pt", "Pt", "Pt", "Pt", "Pt", "Pt", "Pt", "Pt", "Pt", "Pt", "Pt", "Pt", "Pt", "Pt", "Te", "Te", "Te", "Te", "Te", "Te", "Te", "Te", "Te", "Te", "Te", "Te", "Te", "Te", "Te", "Te", "Te", "Te", "Te", "Te", "Pt", "Pt", "Pt", "Pt", "Pt", "Pt", "Pt", "Pt", "Pt", "Pt", "Pt", "Pt", "Pt", "Pt", "Pt", "Pt", "Pt", "Pt", "Pt", "Pt", "Te", "Te", "Te", "Te", "Te", "Te", "Te", "Te", "Te", "Te"], "positions_A": [[-19.106, -1.97, 21.407], [-19.106, -0.526, 21.434], [-20.355, 0.196, 21.424], [-20.354, 1.638, 21.419], [-16.607, -1.968, 21.406], [-16.607, -0.525, 21.408], [-17.856, 0.196, 21.416], [-17.855, 1.64, 21.409], [-19.105, 2.36, 21.401], [-19.106, 3.803, 21.387], [-14.106, -1.969, 21.427], [-14.106, -0.526, 21.422], [-15.357, 0.194, 21.414], [-15.358, 1.638, 21.417], [-16.606, 2.361, 21.418], [-16.607, 3.805, 21.434], [-11.608, -1.969, 21.413], [-11.607, -0.525, 21.409], [-12.856, 0.196, 21.401], [-12.858, 1.639, 21.386], [-14.108, 2.36, 21.404], [-14.107, 3.802, 21.426], [-10.358, 0.196, 21.418], [-10.358, 1.64, 21.438], [-11.608, 2.361, 21.407], [-11.608, 3.804, 21.407], [-7.859, 0.196, 21.404], [-7.859, 1.638, 21.414], [-9.108, 2.36, 21.422], [-9.107, 3.804, 21.42], [-10.358, 4.524, 21.411], [-10.358, 5.967, 21.413], [-5.359, 0.196, 21.414], [-5.358, 1.638, 21.413], [-6.609, 2.36, 21.41], [-6.608, 3.803, 21.41], [-7.857, 4.525, 21.406], [-7.858, 5.968, 21.398], [-2.859, 0.196, 21.418], [-2.858, 1.639, 21.411], [-4.108, 2.359, 21.404], [-4.109, 3.803, 21.4], [-5.359, 4.524, 21.413], [-5.359, 5.968, 21.439], [-0.36, 0.195, 21.412], [-0.36, 1.638, 21.416], [-1.608, 2.361, 21.414], [-1.61, 3.804, 21.424], [-2.86, 4.526, 21.408], [-2.86, 5.968, 21.409], [-2.6, 3.097, 17.894], [0.028, 0.284, 17.89], [-6.594, 2.232, 17.888], [-3.969, -0.583, 17.887], [-10.594, 1.361, 17.885], [-7.967, -1.446, 17.895], [-14.589, 0.502, 17.893], [-11.964, -2.316, 17.89], [-18.589, -0.367, 17.89], [-15.97, -3.184, 17.893], [-0.815, 4.528, 16.65], [-18.186, -2.616, 16.648], [-4.814, 3.663, 16.642], [-2.189, 0.851, 16.644], [-8.812, 2.799, 16.647], [-6.189, -0.016, 16.646], [-12.811, 1.931, 16.645], [-10.184, -0.885, 16.642], [-16.808, 1.065, 16.645], [-14.185, -1.75, 16.652], [-4.405, 1.437, 15.155], [-3.028, 5.118, 15.157], [-8.403, 0.575, 15.156], [-7.029, 4.252, 15.155], [-12.403, -0.296, 15.158], [-11.027, 3.385, 15.155], [-16.4, -1.162, 15.16], [-15.026, 2.521, 15.157], [-0.405, 2.304, 15.158], [-19.027, 1.653, 15.159], [-2.62, 2.877, 13.897], [0.005, 0.062, 13.897], [-6.62, 2.012, 13.894], [-3.994, -0.804, 13.895], [-10.62, 1.143, 13.895], [-7.995, -1.668, 13.896], [-14.618, 0.278, 13.898], [-11.993, -2.536, 13.895], [-18.615, -0.588, 13.898], [-15.993, -3.403, 13.898], [-0.833, 4.329, 11.03], [-18.204, -2.814, 11.03], [-4.832, 3.463, 11.03], [-2.208, 0.649, 11.03], [-8.831, 2.598, 11.03], [-6.207, -0.216, 11.03], [-12.83, 1.732, 11.03], [-10.206, -1.082, 11.03], [-16.83, 0.866, 11.03], [-14.205, -1.948, 11.03], [-19.037, 1.515, 9.756], [-16.413, -1.299, 9.756], [-3.041, 4.978, 9.756], [-0.417, 2.165, 9.756], [-7.04, 4.113, 9.756], [-4.416, 1.299, 9.756], [-11.039, 3.247, 9.756], [-8.415, 0.433, 9.756], [-15.038, 2.381, 9.756], [-12.414, -0.433, 9.756], [-2.624, 2.814, 8.256], [0.0, 0.0, 8.256], [-6.624, 1.948, 8.256], [-3.999, -0.866, 8.256], [-10.623, 1.082, 8.256], [-7.998, -1.732, 8.256], [-14.622, 0.216, 8.256], [-11.997, -2.598, 8.256], [-18.621, -0.649, 8.256], [-15.996, -3.463, 8.256], [-0.833, 4.329, 7.0], [-18.204, -2.814, 7.0], [-4.832, 3.463, 7.0], [-2.208, 0.649, 7.0], [-8.831, 2.598, 7.0], [-6.207, -0.216, 7.0], [-12.83, 1.732, 7.0], [-10.206, -1.082, 7.0], [-16.83, 0.866, 7.0], [-14.205, -1.948, 7.0]]}, "structure_after_dft": {"cell_A": [[-1.25, 6.494, 0.0], [-19.995, -4.329, 0.0], [0.0, 0.0, 28.439]], "symbols": ["B", "N", "B", "N", "B", "N", "B", "N", "B", "N", "B", "N", "B", "N", "B", "N", "B", "N", "B", "N", "B", "N", "B", "N", "B", "N", "B", "N", "B", "N", "B", "N", "B", "N", "B", "N", "B", "N", "B", "N", "B", "N", "B", "N", "B", "N", "B", "N", "B", "N", "Te", "Te", "Te", "Te", "Te", "Te", "Te", "Te", "Te", "Te", "Pt", "Pt", "Pt", "Pt", "Pt", "Pt", "Pt", "Pt", "Pt", "Pt", "Pt", "Pt", "Pt", "Pt", "Pt", "Pt", "Pt", "Pt", "Pt", "Pt", "Te", "Te", "Te", "Te", "Te", "Te", "Te", "Te", "Te", "Te", "Te", "Te", "Te", "Te", "Te", "Te", "Te", "Te", "Te", "Te", "Pt", "Pt", "Pt", "Pt", "Pt", "Pt", "Pt", "Pt", "Pt", "Pt", "Pt", "Pt", "Pt", "Pt", "Pt", "Pt", "Pt", "Pt", "Pt", "Pt", "Te", "Te", "Te", "Te", "Te", "Te", "Te", "Te", "Te", "Te"], "positions_A": [[-19.103, -1.968, 21.426], [-19.103, -0.526, 21.45], [-20.352, 0.196, 21.435], [-20.352, 1.639, 21.426], [-16.603, -1.969, 21.418], [-16.603, -0.526, 21.409], [-17.854, 0.196, 21.421], [-17.853, 1.639, 21.414], [-19.103, 2.36, 21.415], [-19.103, 3.804, 21.412], [-14.104, -1.969, 21.433], [-14.104, -0.526, 21.423], [-15.353, 0.196, 21.413], [-15.354, 1.639, 21.42], [-16.603, 2.361, 21.423], [-16.603, 3.804, 21.442], [-11.605, -1.969, 21.41], [-11.604, -0.526, 21.409], [-12.854, 0.196, 21.41], [-12.854, 1.639, 21.406], [-14.104, 2.361, 21.417], [-14.104, 3.803, 21.432], [-10.355, 0.196, 21.423], [-10.355, 1.639, 21.45], [-11.604, 2.36, 21.42], [-11.604, 3.803, 21.408], [-7.855, 0.196, 21.413], [-7.856, 1.639, 21.417], [-9.105, 2.36, 21.428], [-9.105, 3.803, 21.419], [-10.355, 4.525, 21.411], [-10.355, 5.968, 21.415], [-5.356, 0.196, 21.428], [-5.356, 1.639, 21.417], [-6.606, 2.36, 21.409], [-6.606, 3.804, 21.414], [-7.856, 4.525, 21.413], [-7.855, 5.968, 21.414], [-2.857, 0.196, 21.426], [-2.857, 1.639, 21.418], [-4.106, 2.36, 21.412], [-4.106, 3.804, 21.412], [-5.356, 4.526, 21.425], [-5.356, 5.968, 21.455], [-0.357, 0.196, 21.414], [-0.357, 1.64, 21.422], [-1.607, 2.361, 21.42], [-1.606, 3.804, 21.429], [-2.856, 4.525, 21.414], [-2.857, 5.968, 21.411], [-2.602, 3.11, 17.818], [0.021, 0.297, 17.817], [-6.6, 2.246, 17.815], [-3.975, -0.568, 17.806], [-10.599, 1.379, 17.809], [-7.974, -1.433, 17.817], [-14.598, 0.515, 17.817], [-11.971, -2.298, 17.814], [-18.595, -0.351, 17.81], [-15.975, -3.169, 17.814], [-0.82, 4.541, 16.578], [-18.19, -2.604, 16.576], [-4.815, 3.672, 16.574], [-2.19, 0.864, 16.573], [-8.814, 2.812, 16.574], [-6.193, -0.004, 16.573], [-12.816, 1.944, 16.575], [-10.187, -0.872, 16.572], [-16.81, 1.078, 16.572], [-14.189, -1.736, 16.58], [-4.407, 1.448, 15.092], [-3.033, 5.129, 15.094], [-8.407, 0.585, 15.092], [-7.031, 4.264, 15.092], [-12.406, -0.283, 15.095], [-11.031, 3.395, 15.092], [-16.405, -1.151, 15.094], [-15.03, 2.533, 15.093], [-0.407, 2.317, 15.093], [-19.029, 1.664, 15.094], [-2.624, 2.888, 13.841], [-0.0, 0.074, 13.842], [-6.624, 2.022, 13.839], [-3.999, -0.793, 13.837], [-10.625, 1.154, 13.837], [-7.999, -1.658, 13.841], [-14.623, 0.289, 13.842], [-11.998, -2.524, 13.839], [-18.62, -0.576, 13.838], [-15.998, -3.392, 13.84], [-0.833, 4.329, 11.072], [-18.204, -2.814, 11.072], [-4.832, 3.463, 11.072], [-2.208, 0.649, 11.072], [-8.831, 2.598, 11.072], [-6.207, -0.216, 11.072], [-12.83, 1.732, 11.072], [-10.206, -1.082, 11.072], [-16.83, 0.866, 11.072], [-14.205, -1.948, 11.072], [-19.037, 1.515, 9.81], [-16.413, -1.299, 9.81], [-3.041, 4.978, 9.81], [-0.417, 2.165, 9.81], [-7.04, 4.113, 9.81], [-4.416, 1.299, 9.81], [-11.039, 3.247, 9.81], [-8.415, 0.433, 9.81], [-15.038, 2.381, 9.81], [-12.414, -0.433, 9.81], [-2.624, 2.814, 8.324], [0.0, 0.0, 8.324], [-6.624, 1.948, 8.324], [-3.999, -0.866, 8.324], [-10.623, 1.082, 8.324], [-7.998, -1.732, 8.324], [-14.622, 0.216, 8.324], [-11.997, -2.598, 8.324], [-18.621, -0.649, 8.324], [-15.996, -3.463, 8.324], [-0.833, 4.329, 7.069], [-18.204, -2.814, 7.069], [-4.832, 3.463, 7.069], [-2.208, 0.649, 7.069], [-8.831, 2.598, 7.069], [-6.207, -0.216, 7.069], [-12.83, 1.732, 7.069], [-10.206, -1.082, 7.069], [-16.83, 0.866, 7.069], [-14.205, -1.948, 7.069]]}}], "run_times": ["starting structure from the learned potential PET-MAD (130 atoms): 58 s on 16 vCPUs (AMD EPYC).", "r²SCAN+rVV10 relaxation in our DFT code (130 atoms): 1,045 s on 60 vCPUs (AMD EPYC).", "r²SCAN+rVV10 single point in our DFT code (130 atoms): 228 s on 60 vCPUs (AMD EPYC).", "r²SCAN+rVV10 single points on the whole and its two parts in our DFT code (130 atoms): 183 s on 60 vCPUs (AMD EPYC)."]}